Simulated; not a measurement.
{"step": "Al(CH3CH(CH2)CH3)2Cl* → Al(CH3CH(CH2)CH3)2* + Cl*", "abbreviations": {"CH3CH(CH2)CH3": "isobutyl, C4H9"}, "face": "η₂-CuAl(001)", "about": "Part of a network of reactions for the thermal atomic layer deposition of CuAl on itself. The slab was cut from the crystal at rev-vdW-DF2's lattice (a = 12.064, b = 4.085, c = 6.914 Å), and is 11.3 Å thick, with its lowest 70% of atoms held and Al and Cu outermost. That cell is monoclinic, with β = 124.9°. In rev-vdW-DF2 it had the lowest surface energy of 43 endings of 6 low-index faces that aren't polar, each in its smallest cell, at chemical potentials midway between those of the film's equilibria with its two neighbouring solids. In rev-vdW-DF2's tests of this slab with Cl, CO and an adatom, a finer k-mesh than the energies' moved an energy of adsorption by up to 0.02 eV (1.6%), a wider cell (where the site was the same) by 0.01 eV (1.1%), and more held layers by 0.05 eV (3.6%), where the percentages are of those energies' mean size. The film is taken to be this form of the crystal, though it may grow in another, or be amorphous.", "method": "Plane-wave PAW DFT in our DFT code. rev-vdW-DF2 made the structures and vibrations, from starts that learned potentials proposed, and r²SCAN+rVV10, optB88-vdW and RPBE are single points on those structures. optB88-vdW is close kin to rev-vdW-DF2, so their agreement shows little, and RPBE has no dispersion, so it binds large fragments too weakly. A star marks what is adsorbed. Each fragment is alone in its cell on a clean face, where a film that grows is crowded and rough. Energies are electronic, with no zero-point energy unless they say so. The slab is Al72Cu66, with its lowest 96 atoms held, in a cell of 1.48 nm² by 30 Å, with a dipole correction. Its k-mesh is 2×2 shifted for structures and 3×3 shifted for energies, which are extrapolated from a Gaussian smearing of 0.2 eV. Each energy had a search for lower electronic states. rev-vdW-DF2's also tested for a magnet, and the other methods have spin only where it found one. Wavenumbers are with the slab held still, so by the reduced mass the stretch of a bond to one of its atoms is too low, by up to about half where that atom is much the lighter. Reactants and products are each at their lowest found, and apart, from runs that aren't among those timed here. Free molecules and solids were relaxed in rev-vdW-DF2 too, in cells and meshes of their own, and each method has one cutoff for them and the slab. Atoms count as bonded within 1.22 times the sum of their covalent radii plus 0.1 Å, and hollows of different stacking aren't told apart.", "search": "The learned potential PET-MAD began 18 scans and 40 guesses with the bonds half made, and refined the lowest, which it also tried at 24 other places. Another learned potential climbed from 32 copies of the lowest tops. DFT tried 4 of the lowest paths, and a lower one may exist. Moves between sites and conformers are taken to be faster than the step. One calculator jumped between all these structures, which is the likely cause of any warning on its trajectory's energy.", "known_errors": ["Against 15 barriers of small molecules on Ru, Rh, Ir and NiAl, derived from measurements (three are those of functionals that match molecular beams, one of them RPBE), the mean absolute error was 0.41 eV (46% of the mean size) in rev-vdW-DF2, 0.50 (55%) in r²SCAN+rVV10, 0.35 (39%) in optB88-vdW and 0.16 (18%) in RPBE. On average rev-vdW-DF2 put the 7 from the gas 0.56 eV (77%) too low, the 5 splittings on the surface 0.29 eV (31%) too low and the 3 recombinations 0.28 eV (22%) too high. In rev-vdW-DF2, 29 differences between them of over 0.2 eV (0.87 on average) were 58% off, and 86% had the right sign. So rev-vdW-DF2 missed our pass mark (0.2 eV and 25%, with differences under 50% off and 85% right in sign). RPBE met it. Trends between faces are barely tested. No measured case had a halogen, a precursor or a large ligand, or was on Mo or a silicide.", "In all 26 whole reactions that were checked against tabulated enthalpies (of metal halides, carbonyls and RuO₄), all four methods put the way from the gaseous precursor to the film too far uphill, by a mean 1.6 to 1.9 eV a molecule (47% to 57% of the mean size). Their spread doesn't show this error, and how it's shared among the steps is unknown.", "A random 162 steps were searched again on PET-MAD alone, about three times as hard and from another seed. In rev-vdW-DF2 its top was over 0.1 eV lower (about 14% of a typical barrier) in 24, and that much higher in 11. Only 10 of the lower ones were converged saddles that lead to the products, and those were at most 0.5 eV lower.", "As a test of the program alone, VASP made r²SCAN+rVV10 single points on the same structures for 1099 steps of smaller fragments without spin. Its barriers differed from our DFT code's by a mean 0.004 eV (0.6% of their mean size), and by at most 0.03."], "outcome": "The top is a saddle that was converged on DFT's forces, with a negative curvature along its mode. DFT relaxations from its two sides gave the structures before and after it. Those could stop at 0.05 eV/Å, so either may be a shelf and no true minimum.", "top_above_the_reactants_eV": {"rev-vdW-DF2": 0.5, "r²SCAN+rVV10": 0.61, "optB88-vdW": 0.49, "RPBE": 0.41, "range": "0.20 eV, 40% of their mean size (0.12 eV without RPBE)"}, "top_above_the_free_molecule_eV": {"rev-vdW-DF2": -1.46, "r²SCAN+rVV10": -1.46, "optB88-vdW": -1.64, "RPBE": 0.08, "range": "1.72 eV, 148% of their mean size (0.18 eV without RPBE)", "signs": "differ, but only by RPBE's"}, "reaction_energy_eV": {"rev-vdW-DF2": 0.21, "r²SCAN+rVV10": 0.23, "optB88-vdW": 0.25, "RPBE": 0.05, "range": "0.20 eV, 108% of their mean size (0.04 eV without RPBE)", "signs": "agree"}, "rates": {"about": "By transition-state theory, at kT/h over the highest in free energy of the top and the two sides, with no tunnelling, diffusion or count of equivalent paths. Where two fragments meet, a constant is per site, and is to be multiplied by both coverages. The adsorbate's atoms vibrate harmonically on a rigid slab, with imaginary modes and those under 50 cm⁻¹ raised to that, which understates the entropy of what is loosely bound.", "°C": [200, 300, 400], "forward": {"rev-vdW-DF2_zero_point_change_to_the_top_eV": -0.02, "rev-vdW-DF2_prefactor_over_the_top_at_300_°C_per_s": "1.3e+13", "log10_rate_constant_per_s": {"rev-vdW-DF2": [8.0, 8.9, 9.6], "r²SCAN+rVV10": [6.8, 7.9, 8.7], "optB88-vdW": [8.1, 9.0, 9.6], "RPBE": [9.0, 9.7, 10.3], "range": [2.2, 1.8, 1.6], "range_without_RPBE": [1.3, 1.1, 0.9]}}, "backward": {"rev-vdW-DF2_zero_point_change_to_the_top_eV": -0.04, "rev-vdW-DF2_prefactor_over_the_top_at_300_°C_per_s": "4.1e+12", "log10_rate_constant_per_s": {"rev-vdW-DF2": [9.9, 10.4, 10.7], "r²SCAN+rVV10": [8.9, 9.6, 10.1], "optB88-vdW": [10.4, 10.8, 11.1], "RPBE": [9.2, 9.8, 10.3], "range": [1.5, 1.2, 1.0], "range_without_RPBE": [1.5, 1.2, 1.0]}}, "from_the_gas": {"about": "Of an ideal gas that is trapped at every collision, and then either leaves or takes this step, on 15 sites a nm².", "collisions_per_site_and_s_at_10_Pa": [6100.0, 5500.0, 5100.0], "log10_chance_per_collision": {"rev-vdW-DF2": [0.0, 0.0, 0.0], "r²SCAN+rVV10": [0.0, 0.0, 0.0], "optB88-vdW": [0.0, 0.0, 0.0], "RPBE": [-6.6, -6.4, -6.2], "range": [6.6, 6.4, 6.2], "range_without_RPBE": [0.0, 0.0, 0.0]}}}, "in_rev-vdW-DF2": {"apart": {"Al(CH3CH(CH2)CH3)2Cl*": "Al to 1 Al and 1 Cu; Cl to 1 Al", "Al(CH3CH(CH2)CH3)2*": "Al to 3 Al and 2 Cu; C to 1 Al", "Cl*": "Cl to 1 Al"}, "along_the_path": {"before": {"eV_against_the_top_on_the_structures_mesh": -0.45, "parting_Al1–Cl28_Å": 2.41, "bonded": "Al to 1 Al and 1 Cu; Cl to 1 Al"}, "top": {"eV_against_the_top_on_the_structures_mesh": 0.0, "parting_Al1–Cl28_Å": 4.54, "bonded": "Al to 1 Al and 1 Cu; Cl to 2 Al"}, "after": {"eV_against_the_top_on_the_structures_mesh": -0.09, "parting_Al1–Cl28_Å": 6.05, "bonded": "Al to 1 Al and 1 Cu; Cl to 1 Al"}}, "at_the_top": {"bonds_to_the_slab_Å": {"Al1–Cu(s)": [2.4], "Al1–Al(s)": [3.05], "Cl28–Al(s)": [2.33, 2.75]}, "own_bonds_Å": {"Al1–C2": 2.0, "C2–C5": 1.53, "C5–C7": 1.53, "C5–C11": 1.52, "Al1–C15": 2.0, "C15–C18": 1.54, "C18–C20": 1.53, "C18–C24": 1.53}, "bader_charge_e": -0.5, "bader_charges_e": {"Al1": 1.93, "C2": -0.66, "C5": 0.09, "C7": 0.02, "C11": 0.01, "C15": -0.66, "C18": 0.08, "C20": 0.01, "C24": 0.02, "Cl28": -0.85}, "work_function_eV": {"clean": 4.1, "with_it": 4.01}, "d_band_centre_of_the_bonded_atoms_when_clean_eV": -3.42, "largest_move_of_a_slab_atom_Å": 0.41, "wavenumbers_cm-1": "17i 34 41 46 56 64 74 77 82 91 96 135 172 189 204 218 234 239 259 263 323 340 372 376 418 429 548 600 617 653 794 811 874 883 929 937 937 939 980 991 1034 1039 1114 1136 1145 1157 1159 1176 1241 1251 1253 1264 1342 1345 1359 1362 1380 1384 1420 1427 1430 1431 1441 1443 1444 1449 2558 2647 2876 2878 2898 2916 2919 2920 2921 2929 2962 2978 2983 2986 2991 2993 2994 2995", "structure_Å": "Al1 0.00 0.00 2.35; C2 0.68 1.50 3.48; H3 0.90 1.10 4.49; H4 -0.23 2.12 3.61; C5 1.85 2.36 3.01; H6 1.78 2.47 1.88; C7 1.81 3.79 3.54; H8 1.88 3.78 4.64; H9 2.65 4.39 3.15; H10 0.87 4.29 3.27; C11 3.19 1.69 3.27; H12 4.03 2.29 2.87; H13 3.35 1.58 4.36; H14 3.24 0.68 2.83; C15 -1.18 -1.32 3.27; H16 -0.83 -2.35 3.05; H17 -1.04 -1.20 4.37; C18 -2.69 -1.23 2.97; H19 -2.80 -1.32 1.85; C20 -3.27 0.13 3.37; H21 -4.34 0.20 3.11; H22 -2.75 0.96 2.86; H23 -3.16 0.29 4.45; C24 -3.49 -2.37 3.59; H25 -3.40 -2.34 4.69; H26 -3.11 -3.35 3.25; H27 -4.56 -2.31 3.33; Cl28 4.09 -1.96 2.03; Cu(s) 0.60 -0.18 0.04; Al(s) -1.43 1.31 0.00; Al(s) 2.71 -1.63 0.18; Al(s) 6.03 -2.50 0.17"}}, "notes": ["Whatever has over nine atoms other than H is in a wider cell than the rest. Each energy is taken against its own cell's clean slab.", "No barrier was sought between the gas and its adsorbed state."], "run_times": ["a search for a fragment's poses with the learned potential PET-MAD (166 atoms): 1,314 s on 16 vCPUs (Intel Xeon).", "a search for a step's saddles with the learned potential PET-MAD (166 atoms): 2,824 s on 16 vCPUs (Intel Xeon).", "rev-vdW-DF2 search for a saddle and its ends in our DFT code, with the learned potential PET-MAD choosing the steps, 2 runs (166 atoms): 1,032 to 1,813 s each on 16 vCPUs (AMD EPYC).", "rev-vdW-DF2 relaxation of a slab in our DFT code (138 atoms): 83 s on 16 vCPUs (AMD EPYC).", "rev-vdW-DF2 single point on a slab in our DFT code, with a search for lower electronic states, 3 runs (138 to 166 atoms): 58 to 892 s each on 16 vCPUs (AMD EPYC, Intel Xeon).", "r²SCAN+rVV10 single point on a slab in our DFT code, with a search for lower electronic states, 2 runs (138 to 166 atoms): 311 to 681 s each on 16 vCPUs (AMD EPYC, Intel Xeon).", "optB88-vdW single point on a slab in our DFT code, with a search for lower electronic states, 2 runs (138 to 166 atoms): 154 to 238 s each on 16 vCPUs (Intel Xeon).", "RPBE single point on a slab in our DFT code, with a search for lower electronic states, 2 runs (138 to 166 atoms): 139 to 166 s each on 16 vCPUs (Intel Xeon).", "searches for saddles and their ends with a learned potential, and not DFT (166 atoms): 22 s on one shared H100.", "rev-vdW-DF2 force constants of an adsorbate by finite differences in our DFT code, 5 runs (166 atoms): 1,078 to 2,615 s each on 16 vCPUs (AMD EPYC, Intel Xeon)."]}